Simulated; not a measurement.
{"formula": "C14H12Cl2F3NO5", "space_group": "P1", "property": "Bader charges", "method": {"name": "r²SCAN+rVV10, with Bader's analysis of the density", "program": "our DFT code", "known_error": "In our tests on over 100 crystals, our DFT code's and VASP's mean charges of an element differed by 0.01 e in the median, and by about 0.3 e at most, in perchlorates, where our DFT code's match a calculation with all the electrons."}, "notes": ["Sites are numbered by element in the order of the structure's list, and are given only where an element's atoms differ by 0.05 e or more.", "A Bader charge is not an oxidation state: in a salt it's usually smaller, and in an alloy it also counts how the atoms share the space.", "Our own script averages the atoms' charges, and gives any maximum of the density on a bond between two like atoms of a non-metal or metalloid to those atoms.", "The remaining notes are on the crystal's structure and ground state.", "In a crystal of molecules, the gap in r²SCAN+rVV10 was typically 35 to 45% narrower than by G₀W₀ in our tests."], "values": {"mean_charges_e": {"C": 0.59, "H": 0.11, "O": -1.18, "N": -1.3, "Cl": -0.21, "F": -0.68}, "charges_of_unlike_sites_e": {"C1": 0.01, "C2": -0.01, "C3": 1.65, "C4": 1.87, "C5": 0.43, "C6": 0.08, "C7": 0.42, "C8": 0.03, "C9": 0.99, "C10": 2.15, "C11": 0.52, "C12": 0.06, "C13": 0.06, "C14": 0.52, "C15": 2.15, "C16": 0.99, "C17": 0.02, "C18": 0.42, "C19": 0.08, "C20": 0.43, "C21": 1.87, "C22": 1.64, "C23": -0.01, "C24": 0.01, "C25": 0.08, "C26": 0.03, "C27": 0.03, "C28": 0.08, "H1": 0.06, "H2": 0.09, "H3": 0.05, "H4": 0.12, "H5": 0.09, "H6": 0.08, "H7": 0.09, "H8": 0.08, "H9": 0.09, "H10": 0.08, "H11": 0.08, "H12": 0.09, "H13": 0.12, "H14": 0.09, "H15": 0.05, "H16": 0.06, "H17": 0.12, "H18": 0.05, "H19": 0.51, "H20": 0.01, "H21": 0.01, "H22": 0.51, "H23": 0.05, "H24": 0.11, "O1": -1.15, "O2": -1.15, "O3": -1.28, "O4": -1.22, "O5": -1.11, "O6": -1.11, "O7": -1.22, "O8": -1.28, "O9": -1.15, "O10": -1.15}, "mean_basin_volumes_Å3": {"C": 7.8, "H": 6.0, "O": 15.2, "N": 13.2, "Cl": 29.7, "F": 15.7}}, "structure": {"cell": {"a": 4.775, "b": 10.396, "c": 15.721, "alpha": 99.9, "beta": 94.76, "gamma": 90.65}, "sites": [["C", "1a", 0, 0, 0], ["C", "1a", -0.0012, 0.7449, 0.2478], ["C", "1a", 0.0503, 0.2307, 0.8094], ["C", "1a", 0.0833, 0.715, 0.5719], ["C", "1a", 0.1102, 0.1326, 0.049], ["C", "1a", 0.1599, -0.0014, 0.3229], ["C", "1a", 0.2059, 0.9693, 0.9307], ["C", "1a", 0.2127, 0.7658, 0.3138], ["C", "1a", 0.2652, 0.1063, 0.9112], ["C", "1a", 0.2647, 0.8318, 0.7946], ["C", "1a", 0.2748, 0.7132, 0.6531], ["C", "1a", 0.2922, 0.8935, 0.3507], ["C", "1a", 0.376, 0.201, 0.6098], ["C", "1a", 0.4152, 0.3797, 0.2998], ["C", "1a", 0.4217, 0.4266, 0.1586], ["C", "1a", 0.4184, 0.6409, 0.0432], ["C", "1a", 0.4512, 0.0924, 0.6463], ["C", "1a", 0.4788, 0.4945, 0.0227], ["C", "1a", 0.5165, 0.3202, 0.6365], ["C", "1a", 0.5743, 0.5996, 0.9054], ["C", "1a", 0.606, 0.4303, 0.3804], ["C", "1a", 0.6285, 0.8184, 0.1474], ["C", "1a", 0.6695, 0.1055, 0.7108], ["C", "1a", 0.6848, 0.4929, 0.9536], ["C", "1a", 0.7362, 0.3311, 0.7012], ["C", "1a", 0.8166, 0.2244, 0.7403], ["C", "1a", 0.8589, 0.8484, 0.2178], ["C", "1a", 0.943, 0.9755, 0.2572], ["H", "1a", -0.0009, 0.9262, 0.0414], ["H", "1a", 0.2221, 0.0973, 0.3527], ["H", "1a", 0.2535, 0.1233, 0.1054], ["H", "1a", 0.2274, 0.4383, 0.2992], ["H", "1a", 0.2261, 0.6677, 0.074], ["H", "1a", 0.2859, 0.4411, 0.9944], ["H", "1a", 0.3176, 0.6852, 0.3369], ["H", "1a", 0.3415, 0.6135, 0.6548], ["H", "1a", 0.3399, 0.0001, 0.6239], ["H", "1a", 0.3534, 0.2784, 0.3002], ["H", "1a", 0.399, 0.9323, 0.9586], ["H", "1a", 0.457, 0.1199, 0.8803], ["H", "1a", 0.4599, 0.7754, 0.6528], ["H", "1a", 0.4586, 0.4033, 0.6068], ["H", "1a", 0.4314, 0.5602, 0.8489], ["H", "1a", 0.6861, 0.3981, 0.9116], ["H", "1a", 0.7285, 0.0215, 0.7398], ["H", "1a", 0.7409, 0.6581, 0.8862], ["H", "1a", 0.8, 0.4368, 0.1105], ["H", "1a", 0.7893, 0.0078, 0.9691], ["H", "1a", 0.8956, 0.5187, 0.9846], ["H", "1a", 0.8853, 0.8657, 0.8414], ["H", "1a", 0.9436, 0.1991, 0.0688], ["H", "1a", 0.9372, 0.6458, 0.2184], ["O", "1a", 0.0272, 0.1296, 0.8522], ["O", "1a", 0.117, 0.7592, 0.7243], ["O", "1a", 0.1691, 0.4458, 0.1564], ["O", "1a", 0.2387, 0.3121, 0.8261], ["O", "1a", 0.2721, 0.1898, 0.9895], ["O", "1a", 0.4119, 0.685, 0.9654], ["O", "1a", 0.4396, 0.8894, 0.1315], ["O", "1a", 0.5186, 0.8521, 0.798], ["O", "1a", 0.5697, 0.3884, 0.2277], ["O", "1a", 0.6552, 0.6969, 0.1027], ["N", "1a", 0.0968, 0.876, 0.8563], ["N", "1a", 0.5885, 0.4398, 0.0965], ["Cl", "1a", 0.1026, 0.1876, 0.5294], ["Cl", "1a", 0.56, 0.9223, 0.4329], ["Cl", "1a", 0.7912, 0.1123, 0.2262], ["Cl", "1a", 0.8968, 0.4838, 0.731], ["F", "1a", -0.0031, 0.8368, 0.5671], ["F", "1a", 0.2195, 0.6723, 0.5017], ["F", "1a", 0.4703, 0.4238, 0.451], ["F", "1a", 0.6877, 0.5554, 0.3831], ["F", "1a", 0.8413, 0.3615, 0.3864], ["F", "1a", 0.851, 0.6393, 0.5676]], "relaxed_in": "r²SCAN+rVV10", "starting_structure": "a measured one from the Crystallography Open Database"}, "ground_state": {"method": "r²SCAN+rVV10", "program": "our DFT code", "energy_above_hull_meV_per_atom": 264, "magnetic_order": "none"}, "run_times": {"this_property": ["Our DFT code, r²SCAN+rVV10 single point with Bader charges (74 atoms, 56 k-points): 95 s on 16 vCPUs (Intel Xeon)."]}}